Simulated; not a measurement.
{"formula": "Ag6InSb", "space_group": "P-6m2", "property": "electric field gradients and quadrupole couplings", "method": {"name": "r²SCAN", "program": "dft", "known_error": "In our tests on 74 crystals, 83 quadrupole couplings of various elements lay typically 10% from the measured ones, and within 25% four times in five, though small ones can be far off."}, "notes": ["The gradients are for atoms at rest. Vzz is the tensor's principal value of largest size. A coupling is the size of eQVzz/h, for the isotope's tabulated quadrupole moment Q (Stone, IAEA, INDC(NDS)-0833, 2021). A site's number counts its element's sites in the structure's order.", "Spin–orbit coupling is left out, which can move the gradients at and beside In and Sb. In our tests it moved some heavy elements' by next to nothing, and Bi's in Bi₂Se₃ by over half."], "caution": "Some of these results are doubtful; see the notes after them.", "structure": {"cell": {"a": 6.055, "c": 4.774}, "sites": [["Ag", "3j", 0.506, 0.494, 0], ["Ag", "3k", 0.8322, 0.1678, 0.5], ["In", "1a", 0, 0, 0], ["Sb", "1d", "1/3", "2/3", 0.5]], "relaxed_in": "r²SCAN", "starting_structure": "a calculated one from the Alexandria database"}, "values": {"sites": {"Ag1": {"Vzz_1e21_V_per_m2": 0.53, "asymmetry": 0.62}, "Ag2": {"Vzz_1e21_V_per_m2": -1.45, "asymmetry": 0.2}, "In": {"Vzz_1e21_V_per_m2": 0.19, "asymmetry": 0.0, "isotope": "115In", "quadrupole_coupling_size_MHz": 3.52, "highest_NQR_line_MHz": 0.586}, "Sb": {"Vzz_1e21_V_per_m2": -6.0, "asymmetry": 0.0, "Vzz_axis": "along c", "isotope": "121Sb", "quadrupole_coupling_size_MHz": 78.8, "highest_NQR_line_MHz": 23.6}}}, "ground_state": {"method": "r²SCAN", "program": "dft", "energy_above_hull_meV_per_atom": 67, "magnetic_order": "none"}, "notes_on_the_results": {"notes": ["By Löwdin's projections, Sb's p orbital along the axis of Vzz holds 1.34 electrons, and the two across it 1.26 each on average. These counts move charge from anions to cations, so they compare only between sites with like neighbours, and to about 0.03 electron. In our tests an imbalance of under 0.2 electron followed the gradient poorly.", "At Ag1, Ag2 and In, a coarser mesh of k-points may change the gradient by up to a quarter, or by 0.04 × 10²¹ V/m² where it is small."]}, "run_times": {"this_property": ["r²SCAN single point with electric field gradients (8 atoms, 3,332 k-points): 17 s on 16 vCPUs (AMD EPYC).", "r²SCAN single point with electric field gradients (8 atoms, 1,573 k-points): 37 s on 4 vCPUs (AMD EPYC).", "r²SCAN single point (8 atoms, 640 k-points): 25 s on 4 vCPUs (AMD EPYC).", "Together these used 8.7 vCPU-minutes."]}}